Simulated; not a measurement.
{"formula": "BaMo3O10", "space_group": "P2_1/c", "property": "effective masses", "method": {"name": "r²SCAN without spin–orbit coupling or phonons, as the bare bands' conductivity masses, averaged over each edge's carriers at 300 K", "program": "The DFT code and BoltzTraP2 26.3.1", "known_error": "We have no test on bands as narrow as its holes', whose masses depend strongly on the functional, and whose real carriers often hop as small polarons, while in our tests the electrons' masses of 12 semiconductors were 8% off HSE06's."}, "notes": ["A carrier's mass is the harmonic mean over directions.", "The distance to the next band is the least at one k-point, among the states within 0.1 eV of the edge.", "A density-of-states mass gives the effective density of states at 300 K, and can lie under the conductivity mass where a band isn't parabolic.", "Coordinates of k are in the reciprocal axes of the conventional cell.", "The remaining notes are on the crystal's structure and ground state.", "The gap in r²SCAN is typically 20 to 30% too narrow, by our tests."], "caution": "Some of these results are doubtful; see the notes after them.", "values": {"electron_mass_mₑ": 1.8, "electron_masses_by_direction_mₑ": {"along b": 0.72, "at 26° from the normal to the ab plane": 4.8, "at 26° from a": 19}, "electron_density_of_states_mass_mₑ": 2.8, "effective_density_of_conduction_states_at_300_K_per_cm3": 1.2e+20, "conduction_bottom_at": "Γ", "distance_to_the_next_conduction_band_eV": 0.0, "hole_mass_mₑ": 15, "hole_masses_by_direction_mₑ": {"at 2° from c": 7.8, "along b": 27, "at 2° from the normal to the bc plane": 35}, "hole_density_of_states_mass_mₑ": 12, "effective_density_of_valence_states_at_300_K_per_cm3": 1.1e+21, "valence_top_at": "zone-boundary point k = (0.5, 0, 0)", "distance_to_the_next_valence_band_eV": 0.0}, "structure": {"cell": {"a": 7.063, "b": 7.571, "c": 15.136, "beta": 106.34}, "sites": [["Ba", "4e", 0.1779, 0.1276, 0.3165], ["Mo", "4e", 0.2817, 0.1371, 0.6002], ["Mo", "4e", 0.3296, 0.6474, 0.6348], ["Mo", "4e", 0.3479, 0.6276, 0.4148], ["O", "4e", 0.1068, 0.1468, 0.6607], ["O", "4e", 0.111, 0.6113, 0.6617], ["O", "4e", 0.1464, 0.1297, 0.4877], ["O", "4e", 0.189, 0.6153, 0.3066], ["O", "4e", 0.1961, 0.636, 0.4909], ["O", "4e", 0.3439, 0.6127, 0.1195], ["O", "4e", 0.3663, 0.1205, 0.1149], ["O", "4e", 0.4318, 0.1128, 0.929], ["O", "4e", 0.4332, 0.6394, 0.9157], ["O", "4e", 0.4953, 0.135, 0.7577]], "relaxed_in": "r²SCAN", "starting_structure": "a calculated one from the Materials Project"}, "ground_state": {"method": "r²SCAN", "program": "dft", "energy_above_hull_meV_per_atom": 6, "magnetic_order": "none"}, "notes_on_the_results": {"notes": ["A check of the slopes at some points suggests that the interpolation makes the holes about 9% too heavy.", "The remaining notes are on the crystal's structure and ground state.", "The crystal's relaxation began in space group P2_1 with 56 atoms in the primitive cell, and ended within 0.03 Å of the higher symmetry of space group P2_1/c."]}, "run_times": {"this_property": ["r²SCAN single point with band energies, 6 runs (56 atoms, 18 k-points): from 14 s (bands at 1 k-point) to 4.8 min (bands at 320 k-points) on 16 vCPUs (AMD EPYC), summing to 16 min.", "BoltzTraP2, band interpolation and Boltzmann transport (56 atoms, 19 bands, 430 irreducible k-points): 5 s on 4 vCPUs (AMD EPYC).", "Together these used 4.3 vCPU-hours."]}}